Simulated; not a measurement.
{"formula": "V2Se3", "space_group": "P2_1/m", "property": "plasma frequency and Fermi velocity", "method": {"name": "r²SCAN", "program": "The DFT code and BoltzTraP2 26.3.1", "known_error": "In our tests on 28 metals, its plasma frequencies missed the measured ones by 13% in the median and were mostly too high, most of all in the magnets Fe and FeSn, at 1.7 and 2.6 times the measured."}, "notes": ["BoltzTraP2 interpolated the bands from 757 irreducible k-points. The sums over the Fermi surface are at 300 K, without spin–orbit coupling. The plasma frequency is Drude's, unscreened. All electrons are taken to have one mean free path λ, which isn't calculated. Correlations that make electrons heavier are left out.", "These are the figures of the magnetic order that is given, and can change much with that order.", "The remaining notes are on the crystal's structure and ground state.", "r²SCAN can give a metal moments that are too large, or that the real one lacks, and can choose the wrong order.", "r²SCAN's large moments on V made several metals' volumes over 5% too large in our tests."], "caution": "Some of these results are doubtful; see the notes after them.", "values": {"plasma_frequency_eV": 0.25, "rms_fermi_velocity_1e5_m_per_s": 1.33, "resistivity_times_mean_free_path_1e-16_ohm_m2": null, "lowest_plasma_frequency_eV": 0.2, "highest_plasma_frequency_eV": 0.29, "resistivity_times_mean_free_path_along_best_axis_1e-16_ohm_m2": 822, "resistivity_times_mean_free_path_along_worst_axis_1e-16_ohm_m2": null, "spin_polarisation_of_current_percent": 17}, "structure": {"cell": {"a": 6.329, "b": 3.648, "c": 8.92, "beta": 103.43}, "sites": [["V", "2e", 0.1126, 0.25, 0.143], ["V", "2e", 0.2931, 0.25, 0.5048], ["Se", "2e", 0.5211, 0.25, 0.3183], ["Se", "2e", 0.7433, 0.25, -0.002], ["Se", "2e", 0.9645, 0.25, 0.6541]], "relaxed_in": "r²SCAN", "starting_structure": "a calculated one from the Open Quantum Materials Database"}, "ground_state": {"method": "r²SCAN", "program": "dft", "energy_above_hull_meV_per_atom": 12, "magnetic_order": "ferrimagnetic", "kind_of_order_is_decided_in_this_method": false}, "notes_on_the_results": {"notes": ["The plasma frequency is 0.29 eV at 11° from the normal to the bc plane, 0.24 along b and 0.20 at 11° from c, with a root mean square of 0.25.", "The resistivity times λ is 822 × 10⁻¹⁶ Ω m² at 9° from the normal to the bc plane, 1200 along b and 1700 at 9° from c, with a harmonic mean of 1100. A product of over 999 isn't given as a value, since it is only rough, and the k-mesh's noise can make it far too low.", "The mean plasma frequency is 0.19 eV for the spin of the positive moments and 0.16 eV for the spin of the negative moments, which add in squares. In these sums the two spins have 0.01 and 0.01 states per eV and atom, with root-mean-square velocities of 1.53 and 1.15 × 10⁵ m/s. With one relaxation time, the current's spin polarisation is 17%, in favour of the spin of the positive moments.", "A plasma frequency under 0.2 eV may be mostly the k-mesh's noise.", "In this method it has few carriers, whose number rests on a slight overlap of the bands, so these figures are only rough.", "The remaining notes are on the crystal's structure and ground state.", "Another structure of this formula, one built by analogy in space group P-1, lies 8 meV per atom below the crystal.", "Its opposed V moments are equal, as in an antiferromagnet, and it counts as ferrimagnetic only because no symmetry relates their sites.", "The ground state's bands, in r²SCAN, touch or overlap only slightly, and that functional can close a real gap."]}, "run_times": {"this_property": ["r²SCAN single point with band energies, 5 runs (10 atoms, 432 k-points, spin-polarised): from 23 s (bands at 105 k-points) to 58 s (bands at 757 k-points) on 16 vCPUs (AMD EPYC), summing to 3.4 min.", "BoltzTraP2, band interpolation and Boltzmann transport, 3 runs (10 atoms, 6 bands): from 3 s (105 irreducible k-points) to 5 s (757 irreducible k-points) on 4 vCPUs, summing to 12 s.", "Together these used 55 vCPU-minutes."]}}